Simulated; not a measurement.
{"material": "R-3c LaAlO₃(11-20), distorted by relaxation, on Pm-3m RuAl(110)", "what": "A dielectric film's permittivity, and the inverse capacitance of its ideal interface, calculated in r²SCAN+rVV10", "check_against_measurements": "The interface capacitance from this method failed its check against measurements, so it is only an ideal, abrupt interface's and shouldn't be taken for a real device's. On six measured capacitors it did worse than guessing, being about 60 m²/F too low for two of amorphous Al₂O₃, for which sapphire stood in, and from 7 too low to 9 too high for the others. The permittivities were far better than guessing, but also missed the bars that were set beforehand: the static one through a few crystals with soft modes, and the electronic one narrowly.", "cell": {"method": "Both lattices are from r²SCAN+rVV10 in VASP, and the electrode is strained to fit the film. This is the pair's smallest fit, whose faces needn't be those that would grow. The learned potential PET-MAD, with D3's dispersion, relaxed 30 placings and chose the endings and how the two lie. r²SCAN+rVV10 in our DFT code then relaxed the stack to 0.01 eV/Å, within any symmetry that it nearly had, and with the electrode's last 3 Å held where that potential left it. The DFT runs have no spin. It wasn't searched for unstable modes, and nothing tests whether the two would react.", "film": {"bulk_lattice_lengths_A": [5.35, 5.35, 13.066], "atoms": 80, "thickness_between_outer_atoms_A": 20.9, "plane_at_the_interface_before_relaxing": "2 O"}, "electrode": {"bulk_lattice_lengths_A": [2.979, 2.979, 2.979], "atoms": 30, "thickness_between_outer_atoms_A": 8.3, "plane_at_the_interface_before_relaxing": "3 Ru and 3 Al", "strain_in_the_plane": "+3.7% and +3.4%"}, "shortest_distance_across": "1.89 Å, from the electrode's Al to the film's O"}, "warnings": ["Some of these results are doubtful; see the notes after them."], "definitions": "The permittivity is along the film's normal. For a film of thickness t, 1/C per area is t/(ε ε₀) plus this one interface's inverse capacitance, and a capacitor's other interface adds its own. t counts from where the film would begin if all its atoms had the density of its middle, and each Å by which that plane is moved into the film adds 11.29/ε m²/F. A negative value only means that the film acts thinner than t. The added oxide thickness is the same quantity in Å of SiO₂. The electrode's imperfect screening is included. A small part of that, the Fermi level's rise within its bands, was worked out from its levels outside the program. Here t counts from 1.33 Å above the electrode's highest atom. Our DFT code's own output counts t from the input's dielectric_boundary, midway between the two sides, and lacks that small part, so it prints another value.", "with_relaxed_ions": {"method": "r²SCAN+rVV10, on 5×4 k-points with 0.15 eV of Gaussian smearing. A charged sheet over the film draws in 3×10¹² electrons per cm², and the values come from a straight line through the potential's change in the film. The ions relax in its field, at 0 K, with the film free along its normal and in shear but clamped in its plane. Constant forces cancel those that the first relaxation left.", "program": "Our DFT code (PAW, 500 eV)", "known_error": "The permittivity was a median of 4% from measurements at room temperature, on 39 crystals, but four of the five measured above 30 came out 18 to 110% too high. The inverse capacitance failed its check, and in trials on about 40 stacks a thicker film, a tighter relaxation or an electrode's finer k-mesh moved it by up to 0.8 m²/F, but for one that then fell into another structure.", "warnings": ["Some of these results are doubtful; see the notes after them."], "errors_from_the_lines_bend_and_any_leak_alone": {"permittivity": 0.3, "inverse_capacitance_m2_per_F": 0.06}, "static_permittivity": 25.5, "inverse_interface_capacitance_m2_per_F": 0.4, "added_oxide_thickness_A": 0.1, "notes_on_the_results": {"warnings": ["The gate stack's results may be inaccurate because the permittivity varies by 1.2% near the middle of the film. Use a thicker film of one material."]}}, "with_frozen_ions": {"method": "r²SCAN+rVV10, on 5×4 k-points with 0.15 eV of Gaussian smearing. A charged sheet over the film draws in 3×10¹² electrons per cm², and the values come from a straight line through the potential's change in the film. The ions are frozen.", "program": "Our DFT code (PAW, 500 eV)", "known_error": "The permittivity was 5% too high on average, against 36 measured crystals. This inverse capacitance wasn't compared with measurements. A k-mesh twice as fine moved it by up to 0.3 m²/F on ten electrodes. VASP repeated it within 0.5 on five of the six stacks that had a value in both codes.", "errors_from_the_lines_bend_and_any_leak_alone": {"permittivity": 0.01, "inverse_capacitance_m2_per_F": 0.08}, "electronic_permittivity": 4.41, "inverse_interface_capacitance_m2_per_F": -0.6, "added_oxide_thickness_A": -0.2}, "bulk_crystal": {"method": "The dielectric response of the film's bulk crystal in r²SCAN+rVV10, along the film's normal, at 0 K and in a fixed cell", "program": "our DFT code", "known_error": "Against measurements, the electronic value was 5% too high on average (41 crystals). The static one was a median of 5% off (43), but up to 60% too high where a mode is soft, and over three times too high in rutile.", "pressure_at_this_lattice_GPa": 0.5, "static_permittivity": 24.9, "electronic_permittivity": 4.45}, "structure": {"about": "As relaxed above. The first 80 atoms are the film's.", "cell_in_the_plane_A": [[5.339, 0.0], [-0.02, 7.558]], "symbols": "O O O La La Al Al O O O O O O La La Al Al O O O O O O La La Al Al O O O O O O La La Al Al O O O O O O La La Al Al O O O O O O La La Al Al O O O O O O La La Al Al O O O O O O La La Al Al O O O Ru Al Ru Al Ru Al Ru Al Ru Al Ru Al Ru Al Ru Al Ru Al Ru Al Ru Al Ru Al Ru Al Ru Al Ru Al", "positions_A": "4.30 7.55 36.66; 1.00 3.78 36.66; 2.66 1.88 35.69; 5.33 1.88 35.74; 5.32 5.66 35.73; 2.45 3.77 35.57; 2.87 0.00 35.57; 2.65 5.66 35.67; 1.21 0.00 34.59; 4.11 3.77 34.59; 1.48 3.77 34.05; 3.84 0.00 34.05; -0.02 5.66 33.01; 2.65 5.66 32.97; 2.66 1.88 32.97; -0.02 7.55 32.98; 5.31 3.77 32.98; 5.33 1.88 32.98; 3.83 3.78 31.81; 1.46 7.55 31.81; 4.15 7.54 31.46; 1.15 3.78 31.46; 2.66 1.88 30.32; 5.33 1.88 30.30; 5.32 5.66 30.30; 2.64 3.77 30.30; 2.65 7.55 30.30; 2.64 5.66 30.29; 1.19 0.01 29.11; 4.12 3.77 29.11; 1.46 3.76 28.81; 3.86 0.00 28.81; 5.33 5.66 27.64; 2.65 5.66 27.62; 2.66 1.88 27.62; 5.31 7.55 27.63; 5.32 3.77 27.62; 5.32 1.88 27.61; 3.86 3.79 26.42; 1.44 7.55 26.42; 4.11 7.53 26.15; 1.18 3.78 26.15; 2.67 1.88 24.97; 5.33 1.88 24.95; 5.32 5.66 24.95; 2.65 3.77 24.95; 2.64 7.55 24.95; 2.63 5.66 24.93; 1.20 0.02 23.75; 4.12 3.77 23.75; 1.45 3.74 23.47; 3.87 0.00 23.48; 5.34 5.66 22.31; 2.65 5.66 22.28; 2.66 1.88 22.27; 5.32 7.55 22.28; 5.32 3.77 22.28; 5.31 1.88 22.25; 3.85 3.80 21.08; 1.44 7.55 21.08; 4.12 7.52 20.79; 1.18 3.77 20.78; 2.69 1.88 19.64; -0.01 1.88 19.61; 5.32 5.66 19.61; 2.66 3.77 19.59; 2.64 7.55 19.60; 2.62 5.66 19.58; 1.20 0.04 18.43; 4.12 3.76 18.44; 1.48 3.71 18.04; 3.85 0.00 18.07; 0.03 5.65 17.07; 2.61 5.67 16.88; 2.68 1.85 16.90; 0.04 -0.01 16.99; 5.27 3.78 17.00; 5.30 1.88 16.95; 3.93 3.82 15.75; 1.41 7.54 15.76; 3.11 7.31 6.00; 0.44 7.31 6.02; 4.89 6.04 8.03; 4.01 1.01 8.00; 3.10 7.32 10.08; 0.42 7.27 10.06; 4.92 6.06 12.17; 4.02 1.01 12.17; 3.13 7.28 14.25; 0.39 7.41 14.17; 4.91 2.27 6.00; 2.23 2.27 6.02; 1.35 1.01 8.03; 0.45 3.53 8.00; 4.88 2.26 10.06; 2.22 2.27 10.06; 1.30 0.97 12.07; 0.41 3.49 12.10; 4.90 2.36 14.27; 2.18 2.29 13.88; 1.34 4.79 6.00; 4.01 4.79 6.02; 3.12 3.53 8.03; 2.22 6.04 8.00; 1.36 4.78 10.07; 4.04 4.82 10.07; 3.14 3.56 12.07; 2.26 6.07 12.13; 1.31 4.72 14.09; 3.93 4.80 14.13"}, "notes_on_the_results": {"warnings": ["In the film's middle, bonds have changed by 0.06 Å rms and the spacing by +0.0%. So it is no longer quite the named crystal."]}, "run_times": ["structure search with the learned potential PET-MAD and D3 (110 atoms): 441 s on 16 vCPUs (AMD EPYC).", "r²SCAN+rVV10 relaxation of the stack in our DFT code (110 atoms): 744 s on 16 vCPUs (AMD EPYC).", "r²SCAN+rVV10 gating of the stack with frozen ions in our DFT code (110 atoms): 663 s on 16 vCPUs (AMD EPYC).", "r²SCAN+rVV10 gating of the stack with relaxed ions in our DFT code (110 atoms): 3,107 s on 32 vCPUs (AMD EPYC).", "r²SCAN+rVV10 dielectric response of the bulk crystal in our DFT code (10 atoms): 48 s on 16 vCPUs (AMD EPYC)."]}